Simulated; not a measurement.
{"formula": "BaAuZn", "space_group": "P-6m2", "property": "optical response and colour of a metal", "method": {"name": "r²SCAN", "program": "dft", "known_error": "In our tests on 21 metals, its reflectance near 633 nm missed the measured one by 4 percentage points in the median, but by 19 to 28 in copper, TiN and AuAl₂, and in an earlier test by 38 in VN."}, "notes": ["The spectrum is that of independent particles, without local fields or spin–orbit coupling. The free electrons' damping isn't calculated, but taken as 0.1 eV. The transitions between bands are smeared by 0.1 eV, and their lifetimes, which would smooth peaks and dips, are left out.", "A reflectance is a flat surface's at normal incidence, and the colour is that of its mirror reflection in daylight. They and ε are means over polarisations. The film is free-standing and has that mean ε, and the sunlight is AM1.5G. The sphere is far smaller than the wavelength, and a value for a range is a mean over photon energy. The dip is the lowest clear local minimum from 390 to 750 nm, and its place is only rough.", "r²SCAN puts the filled d bands of Au too high, so any transitions from them begin too low, in a true metal by some tenths of an eV.", "The lowest plasmon is taken as the first energy at which ε₁ rises through zero with an ε₂ under 2, or under 5 if that zero is sharp. The strongest peak of energy loss can lie far higher."], "structure": {"cell": {"a": 4.619, "c": 4.535}, "sites": [["Ba", "1a", 0, 0, 0], ["Au", "1d", "1/3", "2/3", 0.5], ["Zn", "1f", "2/3", "1/3", 0.5]], "relaxed_in": "r²SCAN", "starting_structure": "a calculated one from the Alexandria database"}, "values": {"unscreened_plasma_energy_of_free_electrons_eV": 4.79, "least_unscreened_plasma_energy_over_polarisations_eV": 4.0, "polarisation_of_plasmon_and_onset": "across c", "lowest_plasmon_eV": 3.88, "interband_onset_eV": null, "width_of_clear_window_above_plasmon_eV": 0.0, "reflectance_percent": {"450 nm": 55, "550 nm": 60, "633 nm": 56, "650 nm": 55}, "permittivity_at_633_nm": {"ε1": -5.6, "ε2": 13}, "dip_in_reflectance": {"wavelength_nm": 660, "reflectance_percent": 55}, "interband_ε2": {"0.5 eV": 38, "0.75 eV": 31, "1 eV": 34, "1.25 eV": 24, "1.5 eV": 14, "2 eV": 14, "3 eV": 4.3, "5 eV": 6.1}, "plasmonic_quality_−ε1/ε2_at_633_nm": 0.41, "colour_CIELAB": {"L*": 81, "a*": -2, "b*": 4, "C*": 5}, "sunlight_absorbed_by_an_opaque_piece_percent": 35, "daylight_through_a_10_nm_film_percent": 37, "width_of_hyperbolic_range_eV": 0.0, "absorption_of_a_small_sphere_in_water_um2_per_um3": {"400 to 700 nm": 31, "700 to 1350 nm": 7.5}, "mean_interband_ε2_from_800_to_2500_nm": 28}, "ground_state": {"method": "r²SCAN", "program": "dft", "energy_above_hull_meV_per_atom": 1, "magnetic_order": "none"}, "notes_on_the_results": {"notes": ["The free electrons' plasma energy is 4.79 eV (5.1 across c and 4.0 along c). The plasmon is given for light polarised across c, where the crystal conducts best. With the transitions between bands, the lowest plasmon lies at 3.88 eV, where that polarisation's ε₁ rises through zero and ε₂, with the free electrons' part, is 1.7. By axis, the lowest plasmons are: 3.88 eV across c and 7.82 eV (a zero at 2.68 eV is too damped) along c.", "Up to 8 eV, the mean ε₂ of the transitions between bands has local peaks of 40 at 0.6 eV, 6.6 at 4.9 eV and 3.2 at 6.9 eV. For light polarised across c, the ε₂ of the transitions between bands is already over 1 at 0.3 eV, the lowest energy that is looked at, so no onset is given. It is over 1 at the plasmon, so no clear window, in which it would stay under 1, opens there.", "At 633 nm, by axis, ε is −7.2 + 16i across c and −2.3 + 7.5i along c. Depending on the polarisation, it reflects 61% across c and 45% along c, a contrast of 15 points by the unrounded values.", "Between 0.5 and 5 eV, a small sphere of it in water absorbs with its most prominent peak at 3.48 eV, where its cross-section for each volume is 151 μm² per μm³ and ε is −3.2 + 1.8i for the polarisation that absorbs most. The sphere's plasmon needs ε₁ near −3.5 and a small ε₂.", "From 2.69 eV to 3.88 eV, ε₁ is negative for one polarisation and positive for another, and that is the widest of several such stretches. But to count as hyperbolic it has to be larger in size than ε₂ in both, and no such range is 0.05 eV wide. Within that stretch it comes nearest at 3.77 eV, where ε is −0.83 + 1.4i across c and 1.5 + 2.5i along c."]}, "run_times": {"this_property": ["r²SCAN single point with independent-particle optics (3 atoms, 10×10×10 k-mesh, 51 bands, k·p interpolation between the k-points): 41 s on 4 vCPUs (Intel Xeon)."]}}